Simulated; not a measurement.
{"formula": "MoRu7", "space_group": "P-6m2", "property": "pair of antisites", "of": {"defect": "Mo and Ru on each other's sites", "charge": 0}, "method": {"name": "r²SCAN supercell, relaxed in a fixed cell", "program": "dft", "known_error": "It wasn't checked against measurement; in seven tests a larger cell changed it by up to 0.34 eV, and may change it by more where the two atoms aren't neighbours or leave their sites."}, "notes": ["Two nearby atoms of unlike elements, from among Mo and Ru, were exchanged in a supercell of 48 atoms that repeats every 9.4 Å, and all atoms were relaxed in the fixed cell.", "An element's sites are numbered in the order in which the structure lists them."], "structure": {"cell": {"a": 5.436, "c": 4.293}, "sites": [["Mo", "1a", 0, 0, 0], ["Ru", "1d", "1/3", "2/3", 0.5], ["Ru", "3j", 0.497, 0.503, 0], ["Ru", "3k", 0.8311, 0.1689, 0.5]], "relaxed_in": "r²SCAN", "starting_structure": "an ordered model of a disordered alloy, made by putting other elements into a structure from the Materials Project or the Crystallography Open Database and relaxing it with the learned potential PET-OMat"}, "values": {"energy_to_exchange_two_nearby_atoms_eV": 0.15}, "ground_state": {"method": "r²SCAN", "program": "dft", "energy_above_hull_meV_per_atom": 0, "magnetic_order": "none"}, "notes_on_the_results": {"notes": ["The cheapest pair is Mo–Ru1 (3.80 Å), whose exchange takes 0.15 eV.", "The mean distance to the atoms that were nearest to each site goes from 2.69 to 2.68 Å with Ru on Mo's site (12 Ru) and from 2.68 to 2.69 Å with Mo on Ru1's site (12 Ru).", "A learned potential (PET-OMat) gave DFT its first guesses, and found no other low minimum by pushing the atoms around this pair, leaving aside any in which it goes back. Also relaxed: Mo–Ru3 (2.67 Å), 0.22 eV higher; Mo–Ru2 (2.72 Å), 0.23 eV higher. That comparison is only on the relaxation's coarser k-points."]}, "run_times": {"this_property": ["The learned potential PET-OMat, relaxations of a supercell with an antisite pair (48 atoms, 3 defect positions): 15 s on 16 vCPUs (AMD EPYC).", "r²SCAN relaxation in a fixed cell, 4 runs (48 atoms, 3×3×3 k-mesh, 4 steps): 42 to 60 s each on 16 vCPUs, summing to 3.5 min.", "r²SCAN single point, 2 runs (48 atoms, 3×3×3 k-mesh, spin-polarised): 1.7 to 2.2 min each on 16 vCPUs (AMD EPYC).", "r²SCAN single point, 3 runs: from 6 s (8 atoms, 162 k-points) to 5.1 min (48 atoms, 3×3×3 k-mesh, spin-polarised) on 4 vCPUs, summing to 5.5 min.", "r²SCAN single point, 4 runs (48 atoms): from 5 s (3×3×3 k-mesh, spin-polarised) to 8 s (6×6×6 k-mesh) on one H100 GPU, summing to 23 s.", "Together these used 2.4 vCPU-hours and 23 s of an H100.", "Its runs, timed or not, include those on the perfect crystal."]}}